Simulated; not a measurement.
{"formula": "BaCdScF7", "space_group": "Cmcm", "property": "electric field gradients and quadrupole couplings", "method": {"name": "r²SCAN", "program": "dft", "known_error": "In our tests on 74 crystals, 83 quadrupole couplings of various elements lay typically 10% from the measured ones, and within 25% four times in five, though small ones can be far off."}, "notes": ["The gradients are for atoms at rest. Vzz is the tensor's principal value of largest size. A coupling is the size of eQVzz/h, for the isotope's tabulated quadrupole moment Q (Stone, IAEA, INDC(NDS)-0833, 2021). A site's number counts its element's sites in the structure's order.", "The remaining notes are on the crystal's structure and ground state.", "The gap of a halide in r²SCAN is typically 25 to 35% too narrow, by our tests."], "caution": "Some of these results are doubtful; see the notes after them.", "values": {"sites": {"Ba": {"Vzz_1e21_V_per_m2": -6.94, "asymmetry": 0.17, "isotope": "137Ba", "quadrupole_coupling_size_MHz": 39.6, "highest_NQR_line_MHz": 19.9}, "Cd": {"Vzz_1e21_V_per_m2": 4.19, "asymmetry": 0.59}, "Sc": {"Vzz_1e21_V_per_m2": 0.79, "asymmetry": 0.92, "Vzz_axis": "along c", "isotope": "45Sc", "quadrupole_coupling_size_MHz": 4.18, "highest_NQR_line_MHz": 0.814}, "F1": {"Vzz_1e21_V_per_m2": -3.88, "asymmetry": 0.87}, "F2": {"Vzz_1e21_V_per_m2": -2.66, "asymmetry": 0.41}, "F3": {"Vzz_1e21_V_per_m2": 2.52, "asymmetry": 0.16}}}, "structure": {"cell": {"a": 5.432, "b": 13.318, "c": 7.601}, "sites": [["Ba", "4c", 0, 0.2963, 0.25], ["Cd", "4a", 0, 0, 0], ["Sc", "4c", 0, 0.6087, 0.25], ["F", "4c", 0, 0.7602, 0.25], ["F", "8g", 0.2397, 0.481, 0.25], ["F", "16h", 0.2499, 0.3643, 0.553]], "relaxed_in": "r²SCAN", "starting_structure": "a guess, made by putting other elements into another crystal's structure, and relaxing or resizing it with learned potentials"}, "ground_state": {"method": "r²SCAN", "program": "dft", "energy_above_hull_meV_per_atom": 3, "magnetic_order": "none"}, "notes_on_the_results": {"notes": ["Where the asymmetry is near 1, Vzz's sign and axis say little."]}, "run_times": {"this_property": ["r²SCAN single point with electric field gradients (20 atoms, 160 k-points): 36 s on 4 vCPUs (Intel Xeon)."]}}